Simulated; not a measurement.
{"formula": "La2CoNiSi4", "space_group": "Amm2", "property": "phonon-limited electrical resistivity", "method": {"name": "An attempt at harmonic phonons and their coupling to the electrons by linear response in r²SCAN, without spin–orbit coupling, and then at the Boltzmann equation, whose result our own script scales to the converged plasma energy", "program": "dft", "known_error": "In our tests it gave 0.35 to 1.6 times the measured resistivities of 37 compounds, and typically 0.85 times."}, "notes": ["The remaining notes are on the crystal's structure and ground state.", "r²SCAN puts the magnetic metals Cr, Fe and Co too low in energy beside many of their compounds, so one that has been made can seem unstable, most of all where that element is among its competing phases."], "caution": "Some of these results are doubtful; see the notes after them.", "values": {"resistivity_300K_microohm_cm": null}, "structure": {"cell": {"a": 4.093, "b": 4.234, "c": 16.591}, "sites": [["La", "2a", 0, 0, 0], ["La", "2b", 0.5, 0, 0.2163], ["Co", "2a", 0, 0, 0.7903], ["Ni", "2b", 0.5, 0, 0.4267], ["Si", "2a", 0, 0, 0.3573], ["Si", "2a", 0, 0, 0.6512], ["Si", "2b", 0.5, 0, 0.567], ["Si", "2b", 0.5, 0, 0.857]], "relaxed_in": "r²SCAN", "starting_structure": "a calculated one from the Open Quantum Materials Database"}, "ground_state": {"method": "r²SCAN", "program": "dft", "energy_above_hull_meV_per_atom": 18, "magnetic_order": "antiferromagnetic", "kind_of_order_is_decided_in_this_method": false}, "notes_on_the_results": {"notes": ["No value is given. The ground state has moments, which a run in PBEsol didn't keep, and this calculation is of the crystal without them.", "The run's numbers follow all the same. They may be far off.", "The DFT code relaxed the crystal again in r²SCAN, where its volume is 0.1% smaller. Linear response gave its harmonic phonons and their coupling to the electrons, on a mesh that stands for a supercell 12 Å wide. The electrons' smearing of 0.4 eV, with which the phonons were calculated, can hide a weak charge-density wave. For the sums over the Fermi surface, the phonons and their coupling were interpolated onto a much denser mesh.", "By the Boltzmann equation, phonons give a perfect crystal 28.6 μΩ cm at 300 K, as the inverse of its mean conductivity. It is 18.9 along a, 24.3 along b and 93.0 along c.", "Carriers, in r²SCAN: a plasma energy of 4.14 eV, 0.47 states per eV per atom at the Fermi level, and a root mean square speed of 0.50 × 10⁶ m/s. The plasma energy is a root mean square over directions. It is 5.08 along a, 4.50 along b and 2.33 along c.", "Scattering: λ = 0.43, and λ_tr = 0.44 with each collision counted by how much it turns the current. Half of λ_tr comes from phonons under 18.7 meV. The lifetime, by Drude's formula, is 9.96 fs.", "In μΩ cm, the resistivity is 1207 λ_tr over the square of the plasma energy in eV, times 0.93 for how fully 300 K excites the phonons, and times 0.98 for the rest: the current favours the states that scatter least, and the bands change within kT of the Fermi level. With only the temperature and the phonons' excitation changed, as in Ziman's formula, it rises by 0.379% per K at 300 K, and falls to 3.76 μΩ cm at 77 K, where that formula errs high. Half of the resistivity at 77 K comes from phonons under 14.6 meV.", "The mean free path, weighted by the current, is 5.33 nm. A square wire 8 nm wide along a, the best of three directions at right angles, would have 28.1 μΩ cm, if its walls scatter every electron diffusely. Wires in other directions may differ: in our two tests on cubic metals, they gave up to 7% more in NiAl, and about twice as much in ReO₃.", "By Drude's formula, the resistivity is scaled from the plasma energy on the Fermi surface's mesh to the converged one. The mean free path isn't scaled, and its change with the mesh isn't given. With an eighth of the points on the mesh for the Fermi surface, the resistivity comes out within 1%, and the wire's differs by 1%. The full mesh's density of states is within 3% of the converged one. The phonons' own mesh wasn't refined. The phonons were calculated directly at none of the wavevectors that would double the primitive cell, so an instability there could be missed.", "The remaining notes are on the crystal's structure and ground state.", "The magnetic order is undecided, since the lowest states are too close to rank with confidence. Only some starts reach its moments, and DFT often gives such a metal moments that the real one lacks, so this one's may not be real."]}, "run_times": {"this_property": ["r²SCAN single point, 2 runs (8 atoms): 10 s (64 k-points) and 43 s (576 k-points) on 4 vCPUs (Intel Xeon).", "r²SCAN relaxation (8 atoms, 270 k-points, 4 steps): 13 s on 16 vCPUs (Intel Xeon).", "r²SCAN DFPT electron–phonon coupling with its ground state, Boltzmann resistivity and Eliashberg equations (8 atoms, 405 k-points, 15-point q-mesh, 7,680-point fine k- and q-mesh): 39 min on 60 vCPUs (Intel Xeon).", "Together these used 39 vCPU-hours."]}}